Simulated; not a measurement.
{"formula": "Cs3K2OsO6", "space_group": "C2/m", "property": "electric field gradients and quadrupole couplings", "method": {"name": "r²SCAN", "program": "dft", "known_error": "These runs use the DFT code's usual PAW data, as the ground state did."}, "notes": ["The gradients are for atoms at rest. Vzz is the tensor's principal value of largest size. A coupling is the size of eQVzz/h, for the isotope's tabulated quadrupole moment Q (Stone, IAEA, INDC(NDS)-0833, 2021). A site's number counts its element's sites in the structure's order.", "Spin–orbit coupling is left out, which can move the gradients at and beside Os. In our tests it moved some heavy elements' by next to nothing, and Bi's in Bi₂Se₃ by over half.", "We haven't compared a gradient at Os with measurement, so the known error doesn't cover it.", "The gradients are those of the magnetic state, whose order, uneven filling of the orbitals or slight distortion can give a site a gradient or an asymmetry that the structure's symmetry forbids. Where it makes a site's atoms differ, the largest is given. An NQR line leaves out the hyperfine field of that order, which would split it.", "The gradient at Os depends on how its open d shell is filled, which spin–orbit coupling, left out here, can change. In our tests on four salts of Fe with nearly degenerate d orbitals, the splittings were mostly 1.6 to 3 times too large.", "The remaining notes are on the crystal's structure and ground state.", "Without a U, r²SCAN can turn an insulating oxide or halide with moments into a metal.", "The magnetic orders were compared without spin–orbit coupling, which is strong on Os, and can change which is lowest.", "r²SCAN can give a metal moments that are too large, or that the real one lacks, and can choose the wrong order."], "caution": "Some of these results are doubtful; see the notes after them.", "structure": {"cell": {"a": 6.53, "b": 11.301, "c": 6.679, "beta": 108.57}, "sites": [["Cs", "2a", 0, 0, 0], ["Cs", "4g", 0, 0.3295, 0], ["K", "4h", 0, 0.1659, 0.5], ["Os", "2d", 0, 0.5, 0.5], ["O", "4i", 0.3202, 0, 0.6809], ["O", "8j", 0.1773, 0.3804, 0.668]], "relaxed_in": "r²SCAN", "starting_structure": "a calculated one from the Alexandria database"}, "values": {"sites": {"Cs1": {"Vzz_1e21_V_per_m2": -26.5, "asymmetry": 0.15, "isotope": "133Cs", "quadrupole_coupling_size_MHz": 2.2, "highest_NQR_line_MHz": 0.471}, "Cs2": {"Vzz_1e21_V_per_m2": -17.0, "asymmetry": 0.43, "isotope": "133Cs", "quadrupole_coupling_size_MHz": 1.41, "highest_NQR_line_MHz": 0.296}, "K": {"Vzz_1e21_V_per_m2": 4.15, "asymmetry": 0.16, "isotope": "39K", "quadrupole_coupling_size_MHz": 6.06, "highest_NQR_line_MHz": 3.04}, "Os": {"Vzz_1e21_V_per_m2": 23.5, "asymmetry": 0.77, "Vzz_axis": "along b", "isotope": "189Os", "quadrupole_coupling_size_MHz": 489, "highest_NQR_line_MHz": 268}, "O1": {"Vzz_1e21_V_per_m2": 5.45, "asymmetry": 0.89, "isotope": "17O", "quadrupole_coupling_size_MHz": 3.37, "highest_NQR_line_MHz": 0.908}, "O2": {"Vzz_1e21_V_per_m2": 3.87, "asymmetry": 0.63, "isotope": "17O", "quadrupole_coupling_size_MHz": 2.39, "highest_NQR_line_MHz": 0.673}}}, "ground_state": {"method": "r²SCAN", "program": "dft", "energy_above_hull_meV_per_atom": 12, "magnetic_order": "ferromagnetic", "kind_of_order_is_decided_in_this_method": false}, "notes_on_the_results": {"notes": ["By Löwdin's projections in the DFT code, Os's d orbitals hold 5.49 electrons, and dxy + dx²−y² − (dxz + dyz)/2 − dz² is +0.30, with z along the axis of Vzz. These counts move charge from anions to cations, so they compare only between sites with like neighbours, and to about 0.03 electron. A positive imbalance makes Vzz more positive, but uneven p orbitals, which aren't counted, often outweigh it.", "At Cs1, Cs2, K, O1 and O2, a coarser mesh of k-points may change the gradient by up to a quarter, or by 0.04 × 10²¹ V/m² where it is small.", "Where the asymmetry is near 1, Vzz's sign and axis say little.", "The remaining notes are on the crystal's structure and ground state.", "The magnetic order is undecided, since the lowest states are too close to rank with confidence.", "Spin–orbit coupling takes the ground state's density of states at the Fermi level from 0.28 to 0.34 per eV per atom."]}, "run_times": {"this_property": ["r²SCAN single point with electric field gradients (12 atoms, 768 k-points, spin-polarised): 1.8 min on 16 vCPUs (Intel Xeon).", "r²SCAN single point with electric field gradients on a coarser k-mesh as a check (12 atoms, 448 k-points, spin-polarised): 2.3 min on 16 vCPUs (Intel Xeon).", "r²SCAN single point (12 atoms, 8×8×8 k-mesh, spin-polarised): 2.9 min on 16 vCPUs (Intel Xeon).", "Together these used 1.9 vCPU-hours."]}}